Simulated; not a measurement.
{"formula": "CaPt3Ge2", "space_group": "C2/m", "property": "relaxed structure and formation energy", "method": {"name": "r²SCAN", "program": "our DFT code", "known_error": "On alloys and other crystals with few anions or none in our tests, it missed measured formation enthalpies by 0.05 eV per atom and volumes by 1.5% on average. Its competing phases and elements may have used any of our builds. Put on one zero, their energies agreed within 0.13 meV per atom in nine of ten, but about one magnetic run in fifty ended in another state."}, "notes": ["A learned potential took the relaxation's first steps, and DFT finished it. No distortion of lower symmetry was looked for, except any that an order of spins or orbitals brings, so the crystal may be unstable against one.", "The values with spin–orbit coupling rest on a further run, with no atom moved. All the others leave it out. In our tests on six compounds, our DFT code and VASP differed by 0.01 eV per atom on average in the coupling's effect on the formation energy.", "The hull is built from a list of measured and predicted phases of these elements, in the same method. Most of those were relaxed by a learned potential and then loosely by DFT, which in a few left the potential's cell as it was.", "In our tests the cohesive energies of 22 transition metals missed by 0.4 eV per atom on average, and a compound carries its elements' errors in proportion.", "The states at the Fermi level are averaged over about 0.1 eV.", "A label such as Ca1 counts that element's sites, in the structure's order.", "The formation energy is relative to fcc Ca, fcc Pt and diamond Ge.", "Our list of phases has no other structure of this formula, so none was compared."], "values": {"formation_energy_eV_per_atom": -0.8, "energy_above_hull_meV_per_atom": 0, "cohesive_energy_eV_per_atom": 5.28, "band_gap_eV": 0.0, "states_at_fermi_level_per_eV_per_atom": 0.34, "unenhanced_sommerfeld_coefficient_mJ_per_K2_per_mol_of_atoms": 0.79, "density_g_per_cm3": 11.99, "volume_Å3_per_atom": 17.78, "magnetic_order": "none", "formation_energy_with_spin_orbit_eV_per_atom": -0.77, "band_gap_with_spin_orbit_eV": 0.0, "states_at_fermi_level_with_spin_orbit_per_eV_per_atom": 0.34, "dimensions_of_bonding": 3, "is_polar": false, "nearest_neighbours_Å": {"Pt–Ge": 2.42, "Ca–Ge": 3.07, "Ca–Pt": 3.13}, "neighbours": {"Ca1": "10 Pt (6 at 3.13 and 4 at 3.65 Å) and 6 Ge (2 at 3.15 and 4 at 3.18 Å)", "Ca2": "6 Ge (2 at 3.07, 2 at 3.13 and 2 at 3.22 Å) and 9 Pt at 3.17 to 3.50 Å", "Pt1": "4 Ge (2 at 2.45 and 2 at 2.69 Å), 4 Pt at 2.85 Å and 4 Ca at 3.48 Å", "Pt2": "4 Ge (2 at 2.46 and 2 at 2.71 Å), 5 Pt (2 at 2.85, 1 at 2.88 and 2 at 2.91 Å) and 2 Ca at 3.13 and 3.18 Å", "Pt3": "4 Ge (1 at 2.42, 1 at 2.55 and 2 at 2.59 Å), 5 Pt (1 at 2.88, 2 at 2.91 and 2 at 2.96 Å) and 3 Ca (2 at 3.17 and 1 at 3.50 Å)", "Pt4": "4 Ge (1 at 2.43, 1 at 2.48 and 2 at 2.64 Å), 3 Pt (1 at 2.83 and 2 at 3.13 Å) and 4 Ca (2 at 3.18 and 2 at 3.65 Å)", "Pt5": "4 Ge (1 at 2.50, 2 at 2.57 and 1 at 2.70 Å), 5 Pt (1 at 2.83, 2 at 2.91 and 2 at 2.96 Å) and 3 Ca (2 at 3.13 and 1 at 3.50 Å)", "Ge1": "6 Pt at 2.48 to 2.64 Å and 3 Ca (1 at 3.15 and 2 at 3.22 Å)", "Ge2": "7 Pt at 2.42 to 2.71 Å and 2 Ca at 3.13 Å", "Ge3": "5 Pt at 2.43 to 2.70 Å and 4 Ca (2 at 3.07 and 2 at 3.18 Å)"}, "shortest_distances_of_other_pairs_Å": {"Ge–Ge": 3.22}, "lowest_mixture_of_other_formulas": [{"formula": "CaPt2Ge2", "space_group": "P2_1/c", "share_of_atoms": 0.417, "formation_energy_eV_per_atom": -0.848, "structure_is_from": "OQMD"}, {"formula": "CaPt5Ge3", "space_group": "Pnma", "share_of_atoms": 0.375, "formation_energy_eV_per_atom": -0.685, "structure_is_by_analogy": true}, {"formula": "CaPt3Ge", "space_group": "P4mm", "share_of_atoms": 0.208, "formation_energy_eV_per_atom": -0.838, "structure_is_from": "our own calculations"}], "energy_above_that_mixture_meV_per_atom": -15}, "structure": {"cell": {"a": 16.507, "b": 4.032, "c": 10, "beta": 105.93}, "sites": [["Ca", "2a", 0, 0, 0], ["Ca", "4i", 0.1588, 0, 0.7022], ["Pt", "2d", 0, 0.5, 0.5], ["Pt", "4i", 0.0377, 0, 0.3246], ["Pt", "4i", 0.2193, 0, 0.393], ["Pt", "4i", 0.3251, 0, 0.0459], ["Pt", "4i", 0.3794, 0, 0.8009], ["Ge", "4i", 0.1971, 0, 0.1301], ["Ge", "4i", 0.3614, 0, 0.5446], ["Ge", "4i", 0.4609, 0, 0.2205]], "relaxed_in": "r²SCAN", "before_relaxation": {"source": "a calculated one from the Alexandria database", "space_group": "C2/m", "cell": {"a": 16.69, "b": 4.066, "c": 10.069, "beta": 106.05}, "sites": [["Ca", "2a", 0, 0, 0], ["Ca", "4i", 0.159, 0, 0.7021], ["Pt", "2d", 0, 0.5, 0.5], ["Pt", "4i", 0.0374, 0, 0.3247], ["Pt", "4i", 0.2189, 0, 0.3926], ["Pt", "4i", 0.3244, 0, 0.0454], ["Pt", "4i", 0.3805, 0, 0.8019], ["Ge", "4i", 0.1963, 0, 0.1294], ["Ge", "4i", 0.3614, 0, 0.5444], ["Ge", "4i", 0.4603, 0, 0.2196]]}}, "notes_on_the_results": {"notes": ["The relaxed crystal is itself among the listed phases, one from Alexandria.", "No lower state came from starting with parallel spins."]}, "run_times": {"relaxation_and_ground_state": ["The learned potential PET-MAD, first guess at the structure, which DFT may not use (18 atoms): 19 s on 4 vCPUs (AMD EPYC).", "Our DFT code, r²SCAN single point (18 atoms, 36 k-points, spin-polarised): 30 s on 4 vCPUs (AMD EPYC).", "Our DFT code, r²SCAN single point, 4 runs (18 atoms): from 9 s (120 k-points, light settings) to 21 s (288 k-points) on 16 vCPUs (AMD EPYC), summing to 59 s.", "Our DFT code, r²SCAN relaxation (18 atoms, 120 k-points, 6 steps): 14 s on 16 vCPUs (AMD EPYC).", "Our DFT code, r²SCAN single point with band energies (18 atoms, 144 k-points, bands at 229 k-points): 41 s on 16 vCPUs (AMD EPYC).", "Our DFT code, r²SCAN single point with density of states (18 atoms, 60 k-points, 480-point k-mesh for the density of states): 21 s on 16 vCPUs (AMD EPYC).", "Our DFT code, r²SCAN+SOC single point with density of states (18 atoms, 60 k-points, 480-point k-mesh for the density of states): 1.7 min on 16 vCPUs (AMD EPYC).", "Together these used 66 vCPU-minutes."]}}